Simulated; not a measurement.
{"material": "amorphous Al₀.₉Sr₀.₁O₁.₄₅ on 4H-SiC", "family": "amorphous insulators on GaN and silicon carbide", "design": {"channel": "4H-SiC", "host": "Al", "guest": "Sr", "share": 0.1, "nitrogen": 0}, "what": "one periodic stack of amorphous Al₀.₉Sr₀.₁O₁.₄₅ and 4H-SiC(0001), with two interfaces", "formula": "Al42Sr5C120H24O80Si120", "method": "Quenched from the melt with the learned potential PET-MAD, and partly relaxed in r²SCAN with the channel's inner planes held. The barriers use this stack's line-up, HSE06 edges for the channel, and dielectric-dependent PBE0 edges for the vibrating glass. The channel is two mirrored halves, whose backs are capped with hydrogen and face each other across a gap.", "check_against_measurements": {"summary": "Barriers for holes were compared with 18 photoemission values from three groups, mostly of simple oxides on GaN. A change of insulator within one group's values was 0.63 eV off, against 1.03 eV for predicting no change, but among the metal oxides alone it was hardly better than predicting no change. Barriers for electrons failed the same check (1.6 eV off, no better than no change), and oxynitrides, the interface's own dipole and the other properties are unchecked.", "properties": {"barrier for holes": {"bar": "missed, with an error in a change of 0.63 eV, where 0.5 was allowed and predicting no change gives 1.03", "least_change_taken_as_resolved": "0.65 eV"}}, "failed": {"barrier for electrons": "an error in a change of 1.63 eV, against a bar of 0.50 and 1.60 for predicting no change"}}, "known_limit": "Against 12 measured cases on GaN and SiC, ten of this method's conduction edges were within about 0.8 eV, as often high as low. MgO's was about 3 eV too low, and that of an oxide of Al and Ti 1.5 eV too high. So a change in the barrier for electrons between insulators was no better than predicting none.", "caveats": ["By our own rule, a cell is partly crystallised if its cations' strongest Bragg peak is over half a perfect crystal's. Glassy ones have 0.15 to 0.4 of it, and some lie between.", "The hybrid's gaps of these glasses can miss those of real films by about 2 eV either way. Silica's is 9.9 eV against a measured 8.9 (Afanas'ev and Stesmans, 2000), and MgO's barriers on GaN are 2.3 eV for holes and 0.1 for electrons, against a measured 1.2 and 2.8 (Supardan and colleagues, 2019)."], "against_photoemission": "This very pair wasn't compared. In the check's Al₂O₃ on 4H-SiC, the insulator's conduction edge over the channel's valence edge is 0.82 eV below one group's measured value, and the barrier for holes is 0.71 eV above one group's measured value. This design may miss by another amount.", "quench_ps": 13.8, "partly_crystallised": false, "strongest_bragg_peak_of_the_cations": 0.222, "barriers_ev": {"electrons": 0.488, "holes": 3.533}, "r2scan_gap_at_one_k_point_ev": 2.384, "largest_force_left_ev_angstrom": 0.09, "structure_from_learned_potential": {"lattice_angstrom": [[9.228, 5.328, 0.0], [-9.228, 5.328, 0.0], [0.0, 0.0, 46.379]], "sites_fractional": [["Si", 0.0005, 0.5013, 0.5908], ["Si", 0.1683, 0.8386, 0.593], ["Si", 0.002, 0.0093, 0.5912], ["Si", 0.1712, 0.3403, 0.5888], ["Si", 0.3364, 0.67, 0.5909], ["Si", 0.3326, 0.1689, 0.5905], ["Si", 0.5025, 0.4991, 0.592], ["Si", 0.6708, 0.8411, 0.591], ["Si", 0.5001, 0.0024, 0.5909], ["Si", 0.6684, 0.3334, 0.5919], ["Si", 0.8315, 0.6749, 0.5946], ["Si", 0.8381, 0.1723, 0.5869], ["C", 0.1674, 0.6707, 0.5783], ["C", 0.3335, 0.0026, 0.5775], ["C", 0.1686, 0.1716, 0.5768], ["C", 0.3385, 0.5043, 0.5769], ["C", 0.5022, 0.8368, 0.5778], ["C", 0.5017, 0.333, 0.5778], ["C", 0.6667, 0.6704, 0.5784], ["C", 0.8358, 0.0034, 0.5761], ["C", 0.6674, 0.1684, 0.5766], ["C", 0.834, 0.5059, 0.5794], ["C", 0.0004, 0.8384, 0.5795], ["C", 0.0045, 0.3396, 0.5754], ["Si", 0.1665, 0.6676, 0.5372], ["Si", 0.3331, 0.0002, 0.5368], ["Si", 0.1669, 0.1672, 0.5363], ["Si", 0.3347, 0.501, 0.5365], ["Si", 0.5003, 0.8336, 0.5368], ["Si", 0.5004, 0.3331, 0.537], ["Si", 0.6667, 0.6672, 0.5374], ["Si", 0.8336, 0.9997, 0.536], ["Si", 0.666, 0.1668, 0.5363], ["Si", 0.8334, 0.5018, 0.5376], ["Si", 0.9996, 0.8337, 0.5377], ["Si", 0.0011, 0.3349, 0.5356], ["C", 0.1667, 0.5, 0.5231], ["C", 0.3333, 0.8333, 0.5231], ["C", 0.1667, 1.0, 0.5231], ["C", 0.3333, 0.3333, 0.5231], ["C", 0.5, 0.6667, 0.5231], ["C", 0.5, 0.1667, 0.5231], ["C", 0.6667, 0.5, 0.5231], ["C", 0.8333, 0.8333, 0.5231], ["C", 0.6667, 1.0, 0.5231], ["C", 0.8333, 0.3333, 0.5231], ["C", 0.0, 0.6667, 0.5231], ["C", 0.0, 0.1667, 0.5231], ["Si", 0.1667, 0.5, 0.4823], ["Si", 0.3333, 0.8333, 0.4823], ["Si", 0.1667, 1.0, 0.4823], ["Si", 0.3333, 0.3333, 0.4823], ["Si", 0.5, 0.6667, 0.4823], ["Si", 0.5, 0.1667, 0.4823], ["Si", 0.6667, 0.5, 0.4823], ["Si", 0.8333, 0.8333, 0.4823], ["Si", 0.6667, 1.0, 0.4823], ["Si", 0.8333, 0.3333, 0.4823], ["Si", 0.0, 0.6667, 0.4823], ["Si", 0.0, 0.1667, 0.4823], ["C", 0.1667, 0.6667, 0.4687], ["C", 0.3333, 0.0, 0.4687], ["C", 0.1667, 0.1667, 0.4687], ["C", 0.3333, 0.5, 0.4687], ["C", 0.5, 0.8333, 0.4687], ["C", 0.5, 0.3333, 0.4687], ["C", 0.6667, 0.6667, 0.4687], ["C", 0.8333, 0.0, 0.4687], ["C", 0.6667, 0.1667, 0.4687], ["C", 0.8333, 0.5, 0.4687], ["C", 0.0, 0.8333, 0.4687], ["C", 0.0, 0.3333, 0.4687], ["Si", 0.1667, 0.6667, 0.428], ["Si", 0.3333, 0.0, 0.428], ["Si", 0.1667, 0.1667, 0.428], ["Si", 0.3333, 0.5, 0.428], ["Si", 0.5, 0.8333, 0.428], ["Si", 0.5, 0.3333, 0.428], ["Si", 0.6667, 0.6667, 0.428], ["Si", 0.8333, 0.0, 0.428], ["Si", 0.6667, 0.1667, 0.428], ["Si", 0.8333, 0.5, 0.428], ["Si", 0.0, 0.8333, 0.428], ["Si", 0.0, 0.3333, 0.428], ["C", 1.0, 0.5, 0.4146], ["C", 0.1667, 0.8333, 0.4146], ["C", 0.0, 0.0, 0.4146], ["C", 0.1667, 0.3333, 0.4146], ["C", 0.3333, 0.6667, 0.4146], ["C", 0.3333, 0.1667, 0.4146], ["C", 0.5, 0.5, 0.4146], ["C", 0.6667, 0.8333, 0.4146], ["C", 0.5, 1.0, 0.4146], ["C", 0.6667, 0.3333, 0.4146], ["C", 0.8333, 0.6667, 0.4146], ["C", 0.8333, 0.1667, 0.4146], ["Si", 1.0, 0.5, 0.3737], ["Si", 0.1667, 0.8333, 0.3737], ["Si", 0.0, 0.0, 0.3737], ["Si", 0.1667, 0.3333, 0.3737], ["Si", 0.3333, 0.6667, 0.3737], ["Si", 0.3333, 0.1667, 0.3737], ["Si", 0.5, 0.5, 0.3737], ["Si", 0.6667, 0.8333, 0.3737], ["Si", 0.5, 1.0, 0.3737], ["Si", 0.6667, 0.3333, 0.3737], ["Si", 0.8333, 0.6667, 0.3737], ["Si", 0.8333, 0.1667, 0.3737], ["C", 0.1667, 0.6667, 0.3601], ["C", 0.3333, 0.0, 0.3601], ["C", 0.1667, 0.1667, 0.3601], ["C", 0.3333, 0.5, 0.3601], ["C", 0.5, 0.8333, 0.3601], ["C", 0.5, 0.3333, 0.3601], ["C", 0.6667, 0.6667, 0.3601], ["C", 0.8333, 0.0, 0.3601], ["C", 0.6667, 0.1667, 0.3601], ["C", 0.8333, 0.5, 0.3601], ["C", 0.0, 0.8333, 0.3601], ["C", 0.0, 0.3333, 0.3601], ["H", 0.1667, 0.6667, 0.3371], ["H", 0.3333, 0.0, 0.3371], ["H", 0.1667, 0.1667, 0.3371], ["H", 0.3333, 0.5, 0.3371], ["H", 0.5, 0.8333, 0.3371], ["H", 0.5, 0.3333, 0.3371], ["H", 0.6667, 0.6667, 0.3371], ["H", 0.8333, 0.0, 0.3371], ["H", 0.6667, 0.1667, 0.3371], ["H", 0.8333, 0.5, 0.3371], ["H", 0.0, 0.8333, 0.3371], ["H", 0.0, 0.3333, 0.3371], ["Si", 0.0005, 0.506, 0.9987], ["Si", 0.1666, 0.8304, 0.0021], ["Si", 0.998, 0.9996, 0.9987], ["Si", 0.1718, 0.3374, 0.9976], ["Si", 0.3364, 0.6676, 0.0007], ["Si", 0.3317, 0.163, 0.9988], ["Si", 0.5005, 0.4986, 0.0032], ["Si", 0.673, 0.8346, 0.9996], ["Si", 0.4997, 0.0005, 0.0001], ["Si", 0.665, 0.3322, 0.9998], ["Si", 0.8315, 0.6652, 0.0018], ["Si", 0.836, 0.1689, 0.9982], ["C", 0.1687, 0.6661, 0.014], ["C", 0.3326, 0.9987, 0.0141], ["C", 0.1664, 0.1672, 0.0117], ["C", 0.3344, 0.5003, 0.0143], ["C", 0.5042, 0.8352, 0.0128], ["C", 0.4978, 0.3295, 0.0138], ["C", 0.6674, 0.6668, 0.0147], ["C", 0.835, 0.0026, 0.0134], ["C", 0.6676, 0.1672, 0.0125], ["C", 0.8318, 0.4989, 0.0137], ["C", 0.9993, 0.8322, 0.0134], ["C", 0.0034, 0.3377, 0.0113], ["Si", 0.167, 0.6662, 0.0546], ["Si", 0.3334, 1.0, 0.0545], ["Si", 0.1664, 0.167, 0.0533], ["Si", 0.3329, 0.4997, 0.0547], ["Si", 0.501, 0.8339, 0.054], ["Si", 0.4993, 0.332, 0.0545], ["Si", 0.667, 0.667, 0.055], ["Si", 0.8337, 0.0009, 0.0539], ["Si", 0.6671, 0.1668, 0.0538], ["Si", 0.833, 0.4995, 0.0544], ["Si", 0.9996, 0.8333, 0.0545], ["Si", 0.0008, 0.3341, 0.0532], ["C", 0.1667, 0.5, 0.0677], ["C", 0.3333, 0.8333, 0.0677], ["C", 0.1667, 1.0, 0.0677], ["C", 0.3333, 0.3333, 0.0677], ["C", 0.5, 0.6667, 0.0677], ["C", 0.5, 0.1667, 0.0677], ["C", 0.6667, 0.5, 0.0677], ["C", 0.8333, 0.8333, 0.0677], ["C", 0.6667, 1.0, 0.0677], ["C", 0.8333, 0.3333, 0.0677], ["C", 0.0, 0.6667, 0.0677], ["C", 0.0, 0.1667, 0.0677], ["Si", 0.1667, 0.5, 0.1086], ["Si", 0.3333, 0.8333, 0.1086], ["Si", 0.1667, 1.0, 0.1086], ["Si", 0.3333, 0.3333, 0.1086], ["Si", 0.5, 0.6667, 0.1086], ["Si", 0.5, 0.1667, 0.1086], ["Si", 0.6667, 0.5, 0.1086], ["Si", 0.8333, 0.8333, 0.1086], ["Si", 0.6667, 1.0, 0.1086], ["Si", 0.8333, 0.3333, 0.1086], ["Si", 0.0, 0.6667, 0.1086], ["Si", 0.0, 0.1667, 0.1086], ["C", 0.1667, 0.6667, 0.1222], ["C", 0.3333, 0.0, 0.1222], ["C", 0.1667, 0.1667, 0.1222], ["C", 0.3333, 0.5, 0.1222], ["C", 0.5, 0.8333, 0.1222], ["C", 0.5, 0.3333, 0.1222], ["C", 0.6667, 0.6667, 0.1222], ["C", 0.8333, 0.0, 0.1222], ["C", 0.6667, 0.1667, 0.1222], ["C", 0.8333, 0.5, 0.1222], ["C", 0.0, 0.8333, 0.1222], ["C", 0.0, 0.3333, 0.1222], ["Si", 0.1667, 0.6667, 0.1629], ["Si", 0.3333, 0.0, 0.1629], ["Si", 0.1667, 0.1667, 0.1629], ["Si", 0.3333, 0.5, 0.1629], ["Si", 0.5, 0.8333, 0.1629], ["Si", 0.5, 0.3333, 0.1629], ["Si", 0.6667, 0.6667, 0.1629], ["Si", 0.8333, 0.0, 0.1629], ["Si", 0.6667, 0.1667, 0.1629], ["Si", 0.8333, 0.5, 0.1629], ["Si", 0.0, 0.8333, 0.1629], ["Si", 0.0, 0.3333, 0.1629], ["C", 1.0, 0.5, 0.1763], ["C", 0.1667, 0.8333, 0.1763], ["C", 0.0, 0.0, 0.1763], ["C", 0.1667, 0.3333, 0.1763], ["C", 0.3333, 0.6667, 0.1763], ["C", 0.3333, 0.1667, 0.1763], ["C", 0.5, 0.5, 0.1763], ["C", 0.6667, 0.8333, 0.1763], ["C", 0.5, 1.0, 0.1763], ["C", 0.6667, 0.3333, 0.1763], ["C", 0.8333, 0.6667, 0.1763], ["C", 0.8333, 0.1667, 0.1763], ["Si", 1.0, 0.5, 0.2172], ["Si", 0.1667, 0.8333, 0.2172], ["Si", 0.0, 0.0, 0.2172], ["Si", 0.1667, 0.3333, 0.2172], ["Si", 0.3333, 0.6667, 0.2172], ["Si", 0.3333, 0.1667, 0.2172], ["Si", 0.5, 0.5, 0.2172], ["Si", 0.6667, 0.8333, 0.2172], ["Si", 0.5, 1.0, 0.2172], ["Si", 0.6667, 0.3333, 0.2172], ["Si", 0.8333, 0.6667, 0.2172], ["Si", 0.8333, 0.1667, 0.2172], ["C", 0.1667, 0.6667, 0.2308], ["C", 0.3333, 0.0, 0.2308], ["C", 0.1667, 0.1667, 0.2308], ["C", 0.3333, 0.5, 0.2308], ["C", 0.5, 0.8333, 0.2308], ["C", 0.5, 0.3333, 0.2308], ["C", 0.6667, 0.6667, 0.2308], ["C", 0.8333, 0.0, 0.2308], ["C", 0.6667, 0.1667, 0.2308], ["C", 0.8333, 0.5, 0.2308], ["C", 0.0, 0.8333, 0.2308], ["C", 0.0, 0.3333, 0.2308], ["H", 0.1667, 0.6667, 0.2538], ["H", 0.3333, 0.0, 0.2538], ["H", 0.1667, 0.1667, 0.2538], ["H", 0.3333, 0.5, 0.2538], ["H", 0.5, 0.8333, 0.2538], ["H", 0.5, 0.3333, 0.2538], ["H", 0.6667, 0.6667, 0.2538], ["H", 0.8333, 0.0, 0.2538], ["H", 0.6667, 0.1667, 0.2538], ["H", 0.8333, 0.5, 0.2538], ["H", 0.0, 0.8333, 0.2538], ["H", 0.0, 0.3333, 0.2538], ["O", 0.998, 0.7999, 0.7609], ["O", 0.3977, 0.0178, 0.6761], ["O", 0.1762, 0.0651, 0.6734], ["O", 0.3257, 0.6555, 0.6257], ["Al", 0.748, 0.4141, 0.703], ["O", 0.8415, 0.3508, 0.9151], ["O", 0.5052, 0.2601, 0.7738], ["O", 0.0086, 0.3804, 0.7204], ["Al", 0.6569, 0.6117, 0.8323], ["O", 0.3076, 0.16, 0.6264], ["O", 0.0958, 0.6224, 0.909], ["O", 0.1701, 0.2585, 0.7215], ["O", 0.6904, 0.8263, 0.9648], ["Sr", 0.5729, 0.2274, 0.9079], ["Al", 0.6587, 0.4972, 0.9506], ["Al", 0.9307, 0.9644, 0.8391], ["Al", 0.3175, 0.1286, 0.7641], ["Al", 0.1685, 0.2001, 0.6473], ["Al", 0.8628, 0.2413, 0.7468], ["Al", 0.2358, 0.7725, 0.8897], ["Al", 0.1748, 0.3334, 0.7568], ["O", 0.7917, 0.0178, 0.8521], ["Al", 0.8558, 0.055, 0.648], ["O", 0.7252, 0.1166, 0.6653], ["Al", 0.5155, 0.4473, 0.6631], ["O", 0.1772, 0.5461, 0.6772], ["O", 0.0033, 0.4753, 0.6263], ["O", 0.9931, 0.808, 0.9238], ["Sr", 0.5382, 0.9763, 0.8351], ["O", 0.5452, 0.5602, 0.8005], ["Al", 0.9729, 0.7053, 0.8461], ["O", 0.2793, 0.9779, 0.7838], ["O", 0.4801, 0.9961, 0.9646], ["Al", 0.5966, 0.1824, 0.7555], ["O", 0.6515, 0.5034, 0.9137], ["Al", 0.0348, 0.7445, 0.7301], ["O", 0.0025, 0.3626, 0.8661], ["O", 0.0175, 0.2018, 0.6675], ["O", 0.6651, 0.4498, 0.8254], ["Al", 0.1806, 0.1662, 0.8131], ["O", 0.3165, 0.5686, 0.8249], ["O", 0.5929, 0.628, 0.6747], ["Al", 0.7081, 0.938, 0.7032], ["O", 0.2019, 0.7994, 0.7164], ["O", 0.2037, 0.3614, 0.9626], ["Al", 0.1599, 0.2369, 0.8942], ["O", 0.8348, 0.7569, 0.8377], ["O", 0.1794, 0.3509, 0.625], ["O", 0.3558, 0.2633, 0.8246], ["O", 0.3081, 0.5149, 0.7635], ["O", 0.2141, 0.2084, 0.7753], ["O", 0.8161, 0.6599, 0.9646], ["Al", 0.419, 0.6208, 0.7927], ["Al", 0.2717, 0.2013, 0.6996], ["O", 0.0675, 0.9714, 0.8156], ["Al", 0.5817, 0.9237, 0.7597], ["O", 0.8534, 0.1832, 0.6219], ["O", 0.3278, 0.3388, 0.673], ["O", 0.8294, 0.2905, 0.8212], ["Al", 0.3576, 0.5688, 0.8619], ["Al", 0.8485, 0.8314, 0.9445], ["O", 0.1209, 0.8221, 0.87], ["O", 0.836, 0.1714, 0.9636], ["O", 0.8465, 0.1062, 0.7203], ["O", 0.6585, 0.3468, 0.9646], ["Al", 0.8284, 0.9957, 0.8915], ["Al", 0.9077, 0.215, 0.8435], ["O", 0.1711, 0.8276, 0.9658], ["O", 0.1768, 0.854, 0.6281], ["Al", 0.3196, 0.9837, 0.9498], ["O", 0.3236, 0.1148, 0.726], ["Al", 0.7422, 0.3584, 0.8431], ["O", 0.8184, 0.692, 0.6295], ["Al", 0.5043, 0.3699, 0.8039], ["Al", 0.3545, 0.9684, 0.7129], ["O", 0.8107, 0.9122, 0.6753], ["Al", 0.8553, 0.2032, 0.927], ["Al", 0.539, 0.9913, 0.6609], ["O", 0.6119, 0.2041, 0.8599], ["O", 0.8587, 0.3999, 0.676], ["Al", 0.6057, 0.6279, 0.8999], ["O", 0.5865, 0.3779, 0.6891], ["O", 0.9823, 0.1649, 0.9087], ["O", 0.4885, 0.9982, 0.6257], ["O", 0.506, 0.5002, 0.9669], ["O", 0.3184, 0.9196, 0.9147], ["O", 0.7446, 0.8135, 0.9102], ["O", 0.3605, 0.737, 0.8733], ["Al", 0.359, 0.5165, 0.9495], ["O", 0.4867, 0.0067, 0.7399], ["O", 0.9193, 0.5854, 0.7125], ["Al", 0.0999, 0.8558, 0.7922], ["O", 0.9823, 0.9788, 0.9642], ["O", 0.5069, 0.4823, 0.6263], ["O", 0.0089, 0.2987, 0.7712], ["O", 0.7373, 0.31, 0.7345], ["O", 0.502, 0.8128, 0.7899], ["O", 0.5563, 0.6179, 0.8625], ["Al", 0.0418, 0.6837, 0.9412], ["Al", 0.2704, 0.0065, 0.6495], ["O", 0.3322, 0.1418, 0.9637], ["O", 0.6295, 0.8352, 0.7349], ["Sr", 0.4102, 0.6312, 0.7056], ["O", 0.005, 0.0439, 0.6264], ["O", 0.9705, 0.9653, 0.876], ["O", 0.5323, 0.872, 0.6869], ["O", 0.6795, 0.3218, 0.6267], ["O", 0.8814, 0.5275, 0.8621], ["O", 0.4506, 0.5984, 0.9181], ["Sr", 0.0745, 0.4883, 0.8075], ["Al", 0.0106, 0.2322, 0.7034], ["O", 0.2671, 0.4049, 0.8806], ["Al", 0.9613, 0.4638, 0.8894], ["Al", 0.0971, 0.9382, 0.8957], ["Al", 0.0211, 0.5082, 0.695], ["O", 0.9989, 0.5389, 0.9646], ["O", 0.0557, 0.7031, 0.8139], ["Sr", 0.5233, 0.8475, 0.9302], ["Al", 0.7242, 0.7542, 0.6518], ["Al", 0.1748, 0.5091, 0.6408], ["O", 0.6947, 0.8684, 0.6265], ["Al", 0.8056, 0.2921, 0.6449], ["O", 0.7031, 0.1121, 0.7706], ["O", 0.2258, 0.1203, 0.9012], ["O", 0.3451, 0.6602, 0.9655], ["O", 0.0381, 0.173, 0.8308], ["O", 0.7128, 0.0544, 0.9078]]}, "structure_after_r2scan": {"lattice_angstrom": [[9.228, 5.328, 0.0], [-9.228, 5.328, 0.0], [0.0, 0.0, 46.379]], "sites_fractional": [["Si", 0.0003, 0.4996, 0.5909], ["Si", 0.1671, 0.8358, 0.5926], ["Si", 0.001, 0.006, 0.5909], ["Si", 0.1698, 0.337, 0.589], ["Si", 0.3348, 0.667, 0.5911], ["Si", 0.332, 0.1665, 0.5903], ["Si", 0.5014, 0.4968, 0.5919], ["Si", 0.6698, 0.838, 0.5908], ["Si", 0.4983, 0.9997, 0.5909], ["Si", 0.6676, 0.3313, 0.5918], ["Si", 0.831, 0.6716, 0.5941], ["Si", 0.8371, 0.1696, 0.5873], ["C", 0.167, 0.6689, 0.5782], ["C", 0.3329, 0.0007, 0.5774], ["C", 0.1678, 0.1692, 0.5768], ["C", 0.3371, 0.5017, 0.5771], ["C", 0.5011, 0.8344, 0.5781], ["C", 0.501, 0.3312, 0.5778], ["C", 0.6657, 0.668, 0.5783], ["C", 0.8348, 0.0012, 0.5763], ["C", 0.6666, 0.1659, 0.5769], ["C", 0.8334, 0.5035, 0.5794], ["C", 0.9997, 0.8359, 0.5792], ["C", 0.0032, 0.3366, 0.5757], ["Si", 0.1664, 0.6672, 0.5371], ["Si", 0.3331, 0.0, 0.5368], ["Si", 0.1668, 0.1669, 0.5363], ["Si", 0.3345, 0.5005, 0.5366], ["Si", 0.5001, 0.8331, 0.5369], ["Si", 0.5003, 0.3327, 0.5369], ["Si", 0.6663, 0.6667, 0.5373], ["Si", 0.8335, 0.9995, 0.5361], ["Si", 0.6658, 0.1663, 0.5364], ["Si", 0.8334, 0.5012, 0.5376], ["Si", 0.9996, 0.8333, 0.5376], ["Si", 0.001, 0.3344, 0.5358], ["C", 0.1667, 0.5, 0.5231], ["C", 0.3333, 0.8333, 0.5231], ["C", 0.1667, 1.0, 0.5231], ["C", 0.3333, 0.3333, 0.5231], ["C", 0.5, 0.6667, 0.5231], ["C", 0.5, 0.1667, 0.5231], ["C", 0.6667, 0.5, 0.5231], ["C", 0.8333, 0.8333, 0.5231], ["C", 0.6667, 1.0, 0.5231], ["C", 0.8333, 0.3333, 0.5231], ["C", 0.0, 0.6667, 0.5231], ["C", 0.0, 0.1667, 0.5231], ["Si", 0.1667, 0.5, 0.4823], ["Si", 0.3333, 0.8333, 0.4823], ["Si", 0.1667, 1.0, 0.4823], ["Si", 0.3333, 0.3333, 0.4823], ["Si", 0.5, 0.6667, 0.4823], ["Si", 0.5, 0.1667, 0.4823], ["Si", 0.6667, 0.5, 0.4823], ["Si", 0.8333, 0.8333, 0.4823], ["Si", 0.6667, 1.0, 0.4823], ["Si", 0.8333, 0.3333, 0.4823], ["Si", 0.0, 0.6667, 0.4823], ["Si", 0.0, 0.1667, 0.4823], ["C", 0.1667, 0.6667, 0.4687], ["C", 0.3333, 0.0, 0.4687], ["C", 0.1667, 0.1667, 0.4687], ["C", 0.3333, 0.5, 0.4687], ["C", 0.5, 0.8333, 0.4687], ["C", 0.5, 0.3333, 0.4687], ["C", 0.6667, 0.6667, 0.4687], ["C", 0.8333, 0.0, 0.4687], ["C", 0.6667, 0.1667, 0.4687], ["C", 0.8333, 0.5, 0.4687], ["C", 0.0, 0.8333, 0.4687], ["C", 0.0, 0.3333, 0.4687], ["Si", 0.1667, 0.6667, 0.428], ["Si", 0.3333, 0.0, 0.428], ["Si", 0.1667, 0.1667, 0.428], ["Si", 0.3333, 0.5, 0.428], ["Si", 0.5, 0.8333, 0.428], ["Si", 0.5, 0.3333, 0.428], ["Si", 0.6667, 0.6667, 0.428], ["Si", 0.8333, 0.0, 0.428], ["Si", 0.6667, 0.1667, 0.428], ["Si", 0.8333, 0.5, 0.428], ["Si", 0.0, 0.8333, 0.428], ["Si", 0.0, 0.3333, 0.428], ["C", 1.0, 0.5, 0.4146], ["C", 0.1667, 0.8333, 0.4146], ["C", 0.0, 0.0, 0.4146], ["C", 0.1667, 0.3333, 0.4146], ["C", 0.3333, 0.6667, 0.4146], ["C", 0.3333, 0.1667, 0.4146], ["C", 0.5, 0.5, 0.4146], ["C", 0.6667, 0.8333, 0.4146], ["C", 0.5, 1.0, 0.4146], ["C", 0.6667, 0.3333, 0.4146], ["C", 0.8333, 0.6667, 0.4146], ["C", 0.8333, 0.1667, 0.4146], ["Si", 1.0, 0.5, 0.3737], ["Si", 0.1667, 0.8333, 0.3737], ["Si", 0.0, 0.0, 0.3737], ["Si", 0.1667, 0.3333, 0.3737], ["Si", 0.3333, 0.6667, 0.3737], ["Si", 0.3333, 0.1667, 0.3737], ["Si", 0.5, 0.5, 0.3737], ["Si", 0.6667, 0.8333, 0.3737], ["Si", 0.5, 1.0, 0.3737], ["Si", 0.6667, 0.3333, 0.3737], ["Si", 0.8333, 0.6667, 0.3737], ["Si", 0.8333, 0.1667, 0.3737], ["C", 0.1667, 0.6667, 0.3601], ["C", 0.3333, 0.0, 0.3601], ["C", 0.1667, 0.1667, 0.3601], ["C", 0.3333, 0.5, 0.3601], ["C", 0.5, 0.8333, 0.3601], ["C", 0.5, 0.3333, 0.3601], ["C", 0.6667, 0.6667, 0.3601], ["C", 0.8333, 0.0, 0.3601], ["C", 0.6667, 0.1667, 0.3601], ["C", 0.8333, 0.5, 0.3601], ["C", 0.0, 0.8333, 0.3601], ["C", 0.0, 0.3333, 0.3601], ["H", 0.1667, 0.6667, 0.3371], ["H", 0.3333, 0.0, 0.3371], ["H", 0.1667, 0.1667, 0.3371], ["H", 0.3333, 0.5, 0.3371], ["H", 0.5, 0.8333, 0.3371], ["H", 0.5, 0.3333, 0.3371], ["H", 0.6667, 0.6667, 0.3371], ["H", 0.8333, 0.0, 0.3371], ["H", 0.6667, 0.1667, 0.3371], ["H", 0.8333, 0.5, 0.3371], ["H", 0.0, 0.8333, 0.3371], ["H", 0.0, 0.3333, 0.3371], ["Si", 0.9981, 0.5031, 0.9988], ["Si", 0.1642, 0.828, 0.0021], ["Si", 0.9963, 0.9973, 0.9986], ["Si", 0.169, 0.3346, 0.9976], ["Si", 0.334, 0.6654, 0.0007], ["Si", 0.3302, 0.1616, 0.9987], ["Si", 0.4983, 0.4968, 0.0031], ["Si", 0.6711, 0.8326, 0.9998], ["Si", 0.4976, 0.9989, 1.0], ["Si", 0.6632, 0.3303, 0.9999], ["Si", 0.8295, 0.6627, 0.002], ["Si", 0.833, 0.1659, 0.9983], ["C", 0.1668, 0.6642, 0.014], ["C", 0.3305, 0.9969, 0.014], ["C", 0.1648, 0.1653, 0.0115], ["C", 0.3324, 0.4983, 0.0142], ["C", 0.5022, 0.8336, 0.0126], ["C", 0.4961, 0.3282, 0.0138], ["C", 0.6655, 0.6647, 0.0147], ["C", 0.8336, 0.0008, 0.0134], ["C", 0.6655, 0.1652, 0.0126], ["C", 0.8302, 0.4969, 0.0138], ["C", 0.9976, 0.8304, 0.0134], ["C", 0.0009, 0.3349, 0.0112], ["Si", 0.1667, 0.6658, 0.0545], ["Si", 0.3329, 0.9996, 0.0545], ["Si", 0.166, 0.1666, 0.0533], ["Si", 0.3325, 0.4993, 0.0546], ["Si", 0.5009, 0.8338, 0.0539], ["Si", 0.4988, 0.3316, 0.0544], ["Si", 0.6666, 0.6666, 0.055], ["Si", 0.8335, 0.0006, 0.0539], ["Si", 0.6665, 0.1664, 0.0538], ["Si", 0.8327, 0.4991, 0.0544], ["Si", 0.9994, 0.8329, 0.0544], ["Si", 0.0005, 0.3336, 0.0531], ["C", 0.1667, 0.5, 0.0677], ["C", 0.3333, 0.8333, 0.0677], ["C", 0.1667, 1.0, 0.0677], ["C", 0.3333, 0.3333, 0.0677], ["C", 0.5, 0.6667, 0.0677], ["C", 0.5, 0.1667, 0.0677], ["C", 0.6667, 0.5, 0.0677], ["C", 0.8333, 0.8333, 0.0677], ["C", 0.6667, 1.0, 0.0677], ["C", 0.8333, 0.3333, 0.0677], ["C", 0.0, 0.6667, 0.0677], ["C", 0.0, 0.1667, 0.0677], ["Si", 0.1667, 0.5, 0.1086], ["Si", 0.3333, 0.8333, 0.1086], ["Si", 0.1667, 1.0, 0.1086], ["Si", 0.3333, 0.3333, 0.1086], ["Si", 0.5, 0.6667, 0.1086], ["Si", 0.5, 0.1667, 0.1086], ["Si", 0.6667, 0.5, 0.1086], ["Si", 0.8333, 0.8333, 0.1086], ["Si", 0.6667, 1.0, 0.1086], ["Si", 0.8333, 0.3333, 0.1086], ["Si", 0.0, 0.6667, 0.1086], ["Si", 0.0, 0.1667, 0.1086], ["C", 0.1667, 0.6667, 0.1222], ["C", 0.3333, 0.0, 0.1222], ["C", 0.1667, 0.1667, 0.1222], ["C", 0.3333, 0.5, 0.1222], ["C", 0.5, 0.8333, 0.1222], ["C", 0.5, 0.3333, 0.1222], ["C", 0.6667, 0.6667, 0.1222], ["C", 0.8333, 0.0, 0.1222], ["C", 0.6667, 0.1667, 0.1222], ["C", 0.8333, 0.5, 0.1222], ["C", 0.0, 0.8333, 0.1222], ["C", 0.0, 0.3333, 0.1222], ["Si", 0.1667, 0.6667, 0.1629], ["Si", 0.3333, 0.0, 0.1629], ["Si", 0.1667, 0.1667, 0.1629], ["Si", 0.3333, 0.5, 0.1629], ["Si", 0.5, 0.8333, 0.1629], ["Si", 0.5, 0.3333, 0.1629], ["Si", 0.6667, 0.6667, 0.1629], ["Si", 0.8333, 0.0, 0.1629], ["Si", 0.6667, 0.1667, 0.1629], ["Si", 0.8333, 0.5, 0.1629], ["Si", 0.0, 0.8333, 0.1629], ["Si", 0.0, 0.3333, 0.1629], ["C", 1.0, 0.5, 0.1763], ["C", 0.1667, 0.8333, 0.1763], ["C", 0.0, 0.0, 0.1763], ["C", 0.1667, 0.3333, 0.1763], ["C", 0.3333, 0.6667, 0.1763], ["C", 0.3333, 0.1667, 0.1763], ["C", 0.5, 0.5, 0.1763], ["C", 0.6667, 0.8333, 0.1763], ["C", 0.5, 1.0, 0.1763], ["C", 0.6667, 0.3333, 0.1763], ["C", 0.8333, 0.6667, 0.1763], ["C", 0.8333, 0.1667, 0.1763], ["Si", 1.0, 0.5, 0.2172], ["Si", 0.1667, 0.8333, 0.2172], ["Si", 0.0, 0.0, 0.2172], ["Si", 0.1667, 0.3333, 0.2172], ["Si", 0.3333, 0.6667, 0.2172], ["Si", 0.3333, 0.1667, 0.2172], ["Si", 0.5, 0.5, 0.2172], ["Si", 0.6667, 0.8333, 0.2172], ["Si", 0.5, 1.0, 0.2172], ["Si", 0.6667, 0.3333, 0.2172], ["Si", 0.8333, 0.6667, 0.2172], ["Si", 0.8333, 0.1667, 0.2172], ["C", 0.1667, 0.6667, 0.2308], ["C", 0.3333, 0.0, 0.2308], ["C", 0.1667, 0.1667, 0.2308], ["C", 0.3333, 0.5, 0.2308], ["C", 0.5, 0.8333, 0.2308], ["C", 0.5, 0.3333, 0.2308], ["C", 0.6667, 0.6667, 0.2308], ["C", 0.8333, 0.0, 0.2308], ["C", 0.6667, 0.1667, 0.2308], ["C", 0.8333, 0.5, 0.2308], ["C", 0.0, 0.8333, 0.2308], ["C", 0.0, 0.3333, 0.2308], ["H", 0.1667, 0.6667, 0.2538], ["H", 0.3333, 0.0, 0.2538], ["H", 0.1667, 0.1667, 0.2538], ["H", 0.3333, 0.5, 0.2538], ["H", 0.5, 0.8333, 0.2538], ["H", 0.5, 0.3333, 0.2538], ["H", 0.6667, 0.6667, 0.2538], ["H", 0.8333, 0.0, 0.2538], ["H", 0.6667, 0.1667, 0.2538], ["H", 0.8333, 0.5, 0.2538], ["H", 0.0, 0.8333, 0.2538], ["H", 0.0, 0.3333, 0.2538], ["O", 0.977, 0.7737, 0.7615], ["O", 0.3907, 0.9985, 0.6768], ["O", 0.1797, 0.0607, 0.6733], ["O", 0.3244, 0.6512, 0.626], ["Al", 0.738, 0.3953, 0.7033], ["O", 0.833, 0.3416, 0.9153], ["O", 0.4961, 0.2395, 0.7753], ["O", 0.9995, 0.3612, 0.7203], ["Al", 0.6462, 0.5955, 0.8331], ["O", 0.3064, 0.1554, 0.6263], ["O", 0.0894, 0.6146, 0.9093], ["O", 0.1668, 0.2456, 0.7217], ["O", 0.6881, 0.8231, 0.9649], ["Sr", 0.5627, 0.2192, 0.9084], ["Al", 0.655, 0.4929, 0.9507], ["Al", 0.9196, 0.9512, 0.8394], ["Al", 0.3082, 0.1128, 0.7645], ["Al", 0.165, 0.192, 0.6471], ["Al", 0.8532, 0.2208, 0.7467], ["Al", 0.2297, 0.7645, 0.8902], ["Al", 0.1665, 0.3175, 0.7572], ["O", 0.784, 0.0063, 0.8525], ["Al", 0.8515, 0.0433, 0.6478], ["O", 0.7149, 0.0987, 0.6653], ["Al", 0.5131, 0.4372, 0.6626], ["O", 0.1706, 0.5343, 0.6775], ["O", 0.0063, 0.4772, 0.6261], ["O", 0.9862, 0.7995, 0.9237], ["Sr", 0.5274, 0.9543, 0.8377], ["O", 0.5322, 0.5393, 0.8016], ["Al", 0.9634, 0.6929, 0.847], ["O", 0.2605, 0.957, 0.7828], ["O", 0.4764, 0.9942, 0.9645], ["Al", 0.5878, 0.1631, 0.7563], ["O", 0.6432, 0.4963, 0.9139], ["Al", 0.0205, 0.7249, 0.7306], ["O", 0.9934, 0.3517, 0.8667], ["O", 0.0125, 0.189, 0.6677], ["O", 0.653, 0.4326, 0.827], ["Al", 0.1691, 0.15, 0.8134], ["O", 0.305, 0.5527, 0.8259], ["O", 0.5957, 0.6168, 0.6753], ["Al", 0.7016, 0.9186, 0.7032], ["O", 0.1896, 0.7891, 0.7175], ["O", 0.1996, 0.3579, 0.9625], ["Al", 0.1549, 0.2272, 0.8965], ["O", 0.8239, 0.7424, 0.8385], ["O", 0.1766, 0.345, 0.6253], ["O", 0.3433, 0.2416, 0.8256], ["O", 0.2966, 0.4995, 0.7646], ["O", 0.2084, 0.1955, 0.7758], ["O", 0.812, 0.6554, 0.9647], ["Al", 0.4088, 0.6033, 0.7938], ["Al", 0.2742, 0.1955, 0.6995], ["O", 0.0521, 0.9557, 0.8151], ["Al", 0.5729, 0.9045, 0.7601], ["O", 0.8498, 0.1774, 0.6225], ["O", 0.3254, 0.3346, 0.6733], ["O", 0.8243, 0.2819, 0.8214], ["Al", 0.3471, 0.556, 0.863], ["Al", 0.8446, 0.8269, 0.945], ["O", 0.114, 0.8126, 0.8703], ["O", 0.8297, 0.1645, 0.9638], ["O", 0.8403, 0.0872, 0.7204], ["O", 0.6555, 0.3435, 0.9647], ["Al", 0.823, 0.9876, 0.8919], ["Al", 0.901, 0.2051, 0.8437], ["O", 0.1671, 0.8239, 0.9657], ["O", 0.1743, 0.8499, 0.6276], ["Al", 0.3147, 0.98, 0.9499], ["O", 0.3227, 0.1067, 0.7263], ["Al", 0.7356, 0.3449, 0.844], ["O", 0.8179, 0.6864, 0.629], ["Al", 0.493, 0.3495, 0.8054], ["Al", 0.3449, 0.9549, 0.7136], ["O", 0.8085, 0.9001, 0.6752], ["Al", 0.8481, 0.1948, 0.9273], ["Al", 0.5296, 0.9705, 0.6608], ["O", 0.6058, 0.1888, 0.8606], ["O", 0.8483, 0.3808, 0.6762], ["Al", 0.5995, 0.6225, 0.9002], ["O", 0.5762, 0.3594, 0.6891], ["O", 0.9758, 0.1549, 0.9096], ["O", 0.483, 0.9934, 0.626], ["O", 0.5024, 0.4972, 0.9667], ["O", 0.3148, 0.9124, 0.9149], ["O", 0.7399, 0.8068, 0.9104], ["O", 0.3518, 0.7264, 0.8733], ["Al", 0.3546, 0.5127, 0.9497], ["O", 0.4766, 0.9872, 0.7405], ["O", 0.9098, 0.5653, 0.7128], ["Al", 0.0827, 0.8373, 0.7923], ["O", 0.9801, 0.9751, 0.9641], ["O", 0.5057, 0.4802, 0.6264], ["O", 0.9992, 0.2795, 0.7711], ["O", 0.7271, 0.2899, 0.7347], ["O", 0.4947, 0.7955, 0.7907], ["O", 0.5464, 0.6077, 0.863], ["Al", 0.0367, 0.6779, 0.9416], ["Al", 0.2728, 0.0008, 0.649], ["O", 0.3298, 0.1396, 0.9635], ["O", 0.6212, 0.8173, 0.735], ["Sr", 0.4047, 0.6122, 0.7052], ["O", 0.0032, 0.0385, 0.6262], ["O", 0.9657, 0.9583, 0.8761], ["O", 0.5274, 0.8506, 0.6861], ["O", 0.6742, 0.3158, 0.6267], ["O", 0.8724, 0.5157, 0.8631], ["O", 0.4446, 0.5952, 0.9181], ["Sr", 0.0654, 0.4757, 0.8062], ["Al", 0.005, 0.2143, 0.7036], ["O", 0.2594, 0.3932, 0.8821], ["Al", 0.9546, 0.4546, 0.89], ["Al", 0.0897, 0.9285, 0.8959], ["Al", 0.0114, 0.4886, 0.6948], ["O", 0.9954, 0.5341, 0.9647], ["O", 0.0438, 0.6886, 0.8148], ["Sr", 0.5199, 0.8437, 0.9315], ["Al", 0.7221, 0.7436, 0.6515], ["Al", 0.1723, 0.5044, 0.6407], ["O", 0.6934, 0.8619, 0.6267], ["Al", 0.7878, 0.2714, 0.6455], ["O", 0.6954, 0.0927, 0.7707], ["O", 0.2203, 0.1093, 0.9021], ["O", 0.3412, 0.6564, 0.9656], ["O", 0.0277, 0.1602, 0.8305], ["O", 0.7072, 0.0469, 0.9077]]}, "definitions": "The barrier for holes is the channel's valence edge less the insulator's, and that for electrons is the insulator's conduction edge less the channel's. By our own rule, the glass's valence edge passes over one filled level for every 20 anions, which in oxides usually puts it 0.2 to 0.7 eV under the highest, and with nitrogen can put it further. Its conduction edge passes over up to as many empty levels that are spread over fewer than ten atoms.", "run_times": ["r²SCAN and HSE06 on the channel's crystal (8 atoms): 8 s on 16 vCPUs (Intel Xeon).", "melt, quench and vibrations of the glass with PET-MAD, 6 runs (120 atoms): 1,367 to 4,129 s each on 4 vCPUs (AMD EPYC, Intel Xeon).", "r²SCAN relaxation of the glass in the DFT code, 6 runs (120 atoms): 89 to 369 s each on 16 vCPUs (AMD EPYC, Intel Xeon).", "levels of the glass in the DFT code, once with HSE06 and twice with dielectric-dependent PBE0, 6 runs (120 atoms): 145 to 418 s each on 16 vCPUs (AMD EPYC, Intel Xeon).", "melt and quench of the insulator on the channel with PET-MAD, 10 runs (295 atoms): 762 to 1,930 s each on 16 vCPUs (AMD EPYC, Intel Xeon).", "r²SCAN relaxation of the stack in the DFT code, 10 runs (391 atoms): 172 to 510 s each on 16 vCPUs (AMD EPYC, Intel Xeon)."]}